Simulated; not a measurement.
{"formula": "Mn5Si3O12", "space_group": "I4_1/acd", "property": "the elastic constants, and the bulk, shear and Young's moduli", "method": {"name": "small strains, starting from the crystal as relaxed in LAK", "program": "VASP 6.6.1", "run_in": "LAK", "as_run": ["VASP strained the relaxed crystal, in LAK."], "in_general": "The cell is strained slightly along each independent direction, its atoms are relaxed, and the elastic constants are read from the stresses, in the ground state's own method and magnetic order. The moduli are Hill's means for a dense polycrystal at 0 K. They say how a perfect crystal gives at first, and nothing of when it yields or breaks. Our DFT code, VASP or ABINIT gives the forces and stresses, and our own scripts fit the constants to them. Outside our DFT code they also relax the atoms, and they correct VASP's stress for its cutoff."}, "notes": ["VASP strained the relaxed crystal, in LAK."], "structure": {"origin_choice": 2, "cell": {"a": 11.666, "c": 12.385}, "sites": [["Mn", "8b", 0, 0.25, 0.125], ["Mn", "16c", 0, 0, 1], ["Mn", "16e", 0.1216, 0, 0.25], ["Si", "8a", 0, 0.25, 0.375], ["Si", "16e", 0.3757, 0, 0.25], ["O", "32g", 0.0359, 0.0569, 0.6632], ["O", "32g", 0.0495, 0.1536, 0.9595], ["O", "32g", 0.1557, 0.0327, 0.4522]], "relaxed_in": "LAK", "starting_structure": "a measured one from the Crystallography Open Database"}, "values": {"bulk_modulus_in_GPa": null, "shear_modulus_in_GPa": null, "Young's_modulus_in_GPa": null}, "notes_on_the_results": {"notes": ["Stiffness: no result. A strained cell's calculation didn't finish."]}, "run_times": {"this_calculation": ["The learned potential PET-OMat, finite-difference Hessian to precondition DFT's relaxation, 3 runs (80 atoms): 70 s to 2.0 min each on 4 vCPUs (Intel Xeon), summing to 4.3 min.", "VASP, LAK relaxation in a fixed cell for the elastic constants, 2 runs (80 atoms, 3×3×3 k-mesh, spin-polarised, 5 steps): 3.3 to 3.5 h each on 32 vCPUs (AMD EPYC).", "VASP, LAK relaxation in a fixed cell for the elastic constants, unfinished (80 atoms, 3×3×3 k-mesh, spin-polarised): 10 h on 32 vCPUs (Intel Xeon).", "Together these used 538 vCPU-hours."]}}